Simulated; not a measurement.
{"material": "amorphous Zr₄₇Cu₃₀Ni₂₃", "family": "amorphous metals", "design": {"base": "Zr", "second": "Cu", "second_percent": 30, "third": "Ni", "third_percent": 23, "fourth": null, "fourth_percent": 0}, "nominal_atomic_percent": {"Cu": 30.0, "Ni": 23.0, "Zr": 47.0}, "method": "One cell of this glass, which learned potentials quenched from the melt and DFT then relaxed. One cell's values scatter about the glass's. So fast a quench leaves more disorder than a real glass has, and the composition may really crystallise or unmix. VASP then calculated the cells in r²SCAN at one k-point, without spin. A cell counts as relaxed if no force is over 0.15 eV/Å. A learned potential proposes how the ions follow a strain, and directions in which it slides are pinned. That can leave one cell's modulus a fifth too high. The moduli are Voigt's averages, an upper bound. Neighbours are counted within the mean of their solid-angle shells, and their means are over the atoms. The mean bond length averages each kind of bond's median. The formation energy is from the elements' crystals and molecules, whose runs had their own cutoff and k-meshes, with no correction.", "check_against_measurements": {"summary": "Against measurements on amorphous metals, this method's mean error, and its root-mean-square error in a change, were: density 3% high and 9% (31 cases); Young's modulus 9% low and 17% (58 cases, and 2 with no value). Over amorphous materials of all sorts, they were 1% high and 2% for 50 bond lengths, and 1% high and 13% for 53 coordination numbers. No formation energy or thermal conductivity was compared. Magnetisations were compared almost only for alloys rich in Fe, Co and Ni. The spins start parallel, so a dilute alloy can keep a moment here and really be no ferromagnet, as Co₄₅Y₅₅ did, with 0.12 T.", "properties": {"density": {"bar": "missed, with an error in a change of 9%, against a bar of 5.5% and 80% for predicting no change", "least_change_taken_as_resolved": "10%"}, "Young's modulus": {"bar": "missed, with an error in a change of 17% (20% among films), against a bar of 11% and 81% for predicting no change", "least_change_taken_as_resolved": "22%"}}}, "caution": "Some of these results are doubtful; see the notes after them.", "atoms_in_the_cell": {"Cu": 30, "Ni": 23, "Zr": 47}, "density_g_per_cm3": 7.527, "mean_coordination": 11.96, "mean_bond_length_angstrom": 2.847, "formation_energy_ev_per_atom": -0.174, "failures": ["It gave no elastic constants. The learned potential, which proposes the ions' moves, kept sliding into other minima."], "structure_from_the_learned_potential": {"cubic_cell_side_angstrom": 11.875, "positions_angstrom": {"Cu": [[3.109, 0.822, 8.328], [2.793, 8.765, 11.256], [1.42, 2.208, 4.67], [5.207, 1.623, 0.949], [7.21, 7.005, 6.371], [8.452, 7.352, 8.701], [6.724, 4.07, 3.421], [0.758, 6.572, 6.371], [0.199, 8.902, 6.993], [4.248, 0.695, 10.467], [8.452, 11.73, 9.162], [8.86, 3.203, 4.798], [11.492, 6.163, 3.498], [9.711, 7.866, 10.887], [10.691, 6.821, 7.792], [10.068, 8.263, 3.542], [4.312, 10.234, 9.845], [3.586, 5.368, 2.593], [0.285, 0.27, 0.465], [7.479, 8.052, 3.771], [7.34, 11.16, 1.067], [5.017, 5.732, 7.092], [11.137, 11.505, 7.352], [2.136, 9.559, 1.74], [7.122, 4.7, 5.773], [4.575, 3.052, 10.855], [0.721, 5.322, 11.205], [6.165, 10.091, 2.883], [0.294, 4.777, 7.979], [10.329, 3.586, 2.796]], "Ni": [[3.393, 7.667, 3.299], [9.488, 10.642, 11.454], [7.349, 6.2, 1.98], [9.15, 2.66, 10.34], [3.26, 8.239, 8.969], [9.281, 5.268, 6.688], [0.113, 1.73, 2.41], [11.739, 8.121, 1.819], [4.744, 0.373, 2.981], [2.748, 5.855, 8.16], [3.763, 10.291, 7.275], [1.949, 5.987, 4.29], [7.316, 2.069, 8.559], [7.717, 9.569, 7.84], [6.87, 3.892, 10.576], [2.273, 11.161, 11.504], [11.507, 2.958, 9.398], [4.986, 3.762, 5.509], [2.83, 4.426, 0.363], [1.398, 1.179, 10.169], [10.82, 10.288, 5.142], [5.15, 8.188, 10.99], [6.207, 11.748, 4.838]], "Zr": [[0.939, 8.374, 4.175], [2.111, 0.276, 2.983], [7.177, 1.496, 2.88], [5.793, 11.708, 8.103], [9.605, 2.654, 7.587], [0.823, 1.825, 7.328], [5.449, 4.495, 0.996], [1.656, 10.494, 9.031], [0.918, 7.251, 9.301], [7.338, 6.512, 11.21], [9.608, 0.856, 1.313], [10.686, 1.19, 4.586], [4.854, 3.071, 8.18], [5.381, 7.833, 1.617], [5.704, 8.047, 8.452], [8.678, 8.737, 1.338], [3.096, 7.93, 6.424], [2.041, 6.896, 1.103], [4.518, 10.779, 0.703], [1.406, 10.968, 5.846], [8.575, 10.703, 3.698], [10.011, 5.167, 9.88], [7.312, 4.904, 8.375], [8.424, 3.825, 0.9], [3.775, 10.015, 4.116], [10.835, 0.559, 9.986], [7.194, 9.756, 10.568], [2.13, 3.621, 9.622], [8.623, 11.558, 6.542], [11.465, 3.038, 0.081], [3.794, 0.97, 5.755], [2.597, 1.874, 0.488], [4.201, 5.863, 10.25], [11.374, 10.573, 2.598], [6.187, 9.441, 5.722], [10.508, 6.094, 1.009], [1.153, 4.094, 2.6], [10.232, 9.5, 8.929], [0.08, 9.459, 11.577], [6.751, 2.075, 5.936], [8.837, 5.778, 3.975], [7.052, 1.254, 11.033], [4.112, 2.843, 3.306], [5.309, 6.28, 4.423], [2.621, 4.353, 6.061], [11.372, 4.291, 5.465], [9.448, 8.356, 6.07]]}}, "structure_relaxed_by_dft": {"cubic_cell_side_angstrom": 11.851, "positions_angstrom": {"Cu": [[3.017, 0.862, 8.247], [2.779, 8.767, 11.23], [1.432, 2.236, 4.612], [5.287, 1.711, 0.972], [7.293, 7.019, 6.365], [8.427, 7.366, 8.687], [6.61, 4.101, 3.375], [0.722, 6.597, 6.367], [0.24, 8.886, 7.058], [4.104, 0.673, 10.397], [8.411, 11.705, 9.084], [8.831, 3.163, 4.816], [11.435, 6.199, 3.536], [9.767, 7.778, 10.823], [10.662, 6.855, 7.796], [10.092, 8.283, 3.489], [4.402, 10.15, 9.864], [3.601, 5.249, 2.831], [0.202, 0.306, 0.406], [7.563, 8.07, 3.793], [7.304, 11.14, 1.064], [5.02, 5.684, 7.056], [11.091, 11.498, 7.348], [2.183, 9.449, 1.757], [7.119, 4.691, 5.773], [4.554, 3.026, 10.856], [0.804, 5.255, 11.248], [6.196, 10.103, 2.917], [0.303, 4.776, 7.946], [10.223, 3.499, 2.776]], "Ni": [[3.412, 7.598, 3.274], [9.453, 10.64, 11.448], [7.352, 6.182, 1.972], [9.106, 2.665, 10.317], [3.196, 8.235, 8.931], [9.286, 5.272, 6.703], [0.154, 1.714, 2.348], [11.837, 8.031, 1.797], [4.733, 0.334, 2.938], [2.697, 5.825, 8.099], [3.756, 10.224, 7.333], [1.859, 6.014, 4.282], [7.311, 2.109, 8.527], [7.705, 9.59, 7.867], [6.808, 3.907, 10.569], [2.197, 11.103, 11.619], [11.481, 2.986, 9.371], [4.954, 3.819, 5.345], [2.825, 4.318, 0.444], [1.377, 1.156, 10.163], [10.947, 10.335, 5.077], [5.086, 8.032, 10.978], [6.145, 11.753, 4.851]], "Zr": [[0.995, 8.437, 4.162], [2.057, 0.125, 3.083], [7.213, 1.529, 2.997], [5.725, 11.695, 8.063], [9.583, 2.68, 7.562], [0.758, 1.86, 7.246], [5.374, 4.649, 0.987], [1.696, 10.504, 9.15], [0.894, 7.206, 9.387], [7.325, 6.557, 11.169], [9.499, 0.888, 1.293], [10.677, 1.158, 4.522], [4.826, 3.054, 8.129], [5.467, 7.919, 1.623], [5.668, 7.997, 8.423], [8.7, 8.663, 1.301], [3.14, 7.87, 6.396], [2.248, 6.811, 1.075], [4.513, 10.823, 0.7], [1.503, 10.894, 5.986], [8.621, 10.723, 3.647], [9.975, 5.149, 9.836], [7.303, 4.883, 8.377], [8.302, 3.83, 0.835], [3.805, 9.915, 4.156], [10.752, 0.606, 9.973], [7.166, 9.752, 10.539], [2.152, 3.514, 9.622], [8.611, 11.614, 6.459], [11.364, 3.048, 0.068], [3.783, 0.974, 5.716], [2.57, 1.782, 0.551], [4.159, 5.771, 10.139], [11.333, 10.535, 2.458], [6.262, 9.475, 5.726], [10.508, 6.026, 1.016], [1.076, 4.105, 2.54], [10.224, 9.504, 8.952], [0.04, 9.443, 11.554], [6.654, 2.103, 5.946], [8.789, 5.743, 3.959], [6.952, 1.221, 10.909], [4.028, 2.719, 3.234], [5.389, 6.43, 4.448], [2.626, 4.354, 5.987], [11.338, 4.287, 5.445], [9.485, 8.433, 6.012]]}}, "notes_on_the_results": {"known_limit": "This method's moduli of metallic glasses are probably too high for r²SCAN, because DFT's stresses are taken along the ions' moves that a learned potential proposes. "}, "run_times": ["melt and quench on the learned potential PET-MAD-S 1.6 (with VASP's single points, to correct its pressure), 6 runs (100 atoms): 5,014 to 6,824 s each on 4 vCPUs (AMD EPYC).", "r²SCAN relaxation in VASP, 6 runs (100 atoms): 1,378 to 6,008 s each on 16 vCPUs (AMD EPYC, Intel Xeon).", "r²SCAN elastic constants in VASP, 5 runs (100 atoms): 1,930 to 3,382 s each on 16 vCPUs (AMD EPYC, Intel Xeon).", "r²SCAN elastic constants in VASP, with no result: 652 s on 16 vCPUs (Intel Xeon)."]}